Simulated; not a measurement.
{"step": "SiCl3CH3* → CH3* + SiCl3*", "face": "HfSi(210)", "about": "Part of a network of reactions for the thermal atomic layer deposition of HfSi on itself. The slab was cut from the crystal at rev-vdW-DF2's lattice (a = 6.878, b = 3.778, c = 5.234 Å), and is 6.0 Å thick, with its lowest 42% of atoms held and Si outermost. In rev-vdW-DF2 it had the lowest surface energy of 39 endings of 9 low-index faces that aren't polar, each in its smallest cell, at chemical potentials midway between those of the film's equilibria with its two neighbouring solids. In rev-vdW-DF2's tests of this slab with Cl, CO and an adatom, a finer k-mesh than the energies' moved an energy of adsorption by up to 0.004 eV (0.2%), a wider cell (where the site was the same) by 0.009 eV (0.5%), and more held layers by 0.07 eV (4.1%), where the percentages are of those energies' mean size.", "method": "Plane-wave PAW DFT in our DFT code. rev-vdW-DF2 made the structures and vibrations, from starts that learned potentials proposed, and r²SCAN+rVV10, optB88-vdW and RPBE are single points on those structures. optB88-vdW is close kin to rev-vdW-DF2, so their agreement shows little, and RPBE has no dispersion, so it binds large fragments too weakly. A star marks what is adsorbed. Each fragment is alone in its cell on a clean face, where a film that grows is crowded and rough. Energies are electronic, with no zero-point energy unless they say so. The slab is Hf24Si24, with its lowest 20 atoms held, in a cell of 1.07 nm² by 25 Å, with a dipole correction. Its k-mesh is 2×2 shifted for structures and 3×3 for energies, which are extrapolated from a Gaussian smearing of 0.2 eV. Each energy had a search for lower electronic states. rev-vdW-DF2's also tested for a magnet, and the other methods have spin only where it found one. Wavenumbers are with the slab held still, so by the reduced mass the stretch of a bond to one of its atoms is too low, by up to about half where that atom is much the lighter. Reactants and products are each at their lowest found, and apart, from runs that aren't among those timed here. For a metal complex that any cycle doses, a whole silane, H2, O2, O3 and N2O, that is only among the forms in which it lands from the gas. Free molecules and solids were relaxed in rev-vdW-DF2 too, in cells and meshes of their own, and each method has one cutoff for them and the slab. Atoms count as bonded within 1.22 times the sum of their covalent radii plus 0.1 Å, and hollows of different stacking aren't told apart.", "search": "The learned potential PET-MAD began 36 scans and 80 guesses with the bonds half made, and refined the lowest. Another learned potential climbed from 32 copies of the lowest tops. DFT tried 2 of the lowest paths, and a lower one may exist. Moves between sites and conformers are taken to be faster than the step. One calculator jumped between all these structures, which is the likely cause of any warning on its trajectory's energy.", "known_errors": ["Against 15 barriers of small molecules on Ru, Rh, Ir and NiAl, derived from measurements (three are those of functionals that match molecular beams, one of them RPBE), the mean absolute error was 0.41 eV (46% of the mean size) in rev-vdW-DF2, 0.50 (55%) in r²SCAN+rVV10, 0.35 (39%) in optB88-vdW and 0.16 (18%) in RPBE. On average rev-vdW-DF2 put the 7 from the gas 0.56 eV (77%) too low, the 5 splittings on the surface 0.29 eV (31%) too low and the 3 recombinations 0.28 eV (22%) too high. In rev-vdW-DF2, 29 differences between them of over 0.2 eV (0.87 on average) were 58% off, and 86% had the right sign. So rev-vdW-DF2 missed our pass mark (0.2 eV and 25%, with differences under 50% off and 85% right in sign). RPBE met it. Trends between faces are barely tested. No measured case had a halogen, a precursor or a large ligand, or was on Mo or a silicide.", "A random 162 steps were searched again on PET-MAD alone, about three times as hard and from another seed. In rev-vdW-DF2 its top was over 0.1 eV lower (about 14% of a typical barrier) in 24, and that much higher in 11. Only 10 of the lower ones were converged saddles that lead to the products, and those were at most 0.5 eV lower.", "As a test of the program alone, VASP made r²SCAN+rVV10 single points on the same structures for 1099 steps of smaller fragments without spin. Its barriers differed from our DFT code's by a mean 0.004 eV (0.6% of their mean size), and by at most 0.03."], "outcome": "On the lowest proposed path DFT couldn't converge this step's saddle, so the barrier is only an estimate, which may be too high or too low. The top is no stationary point: DFT relaxed it with its reacting coordinates held where PET-MAD's path was highest, and with springs on any other bond within the adsorbate that was about to part. Its distances from the slab were held too, as a first relaxation slid away from that point or was otherwise unsound. ", "reaction_energy_eV": {"rev-vdW-DF2": -0.69, "r²SCAN+rVV10": -0.55, "optB88-vdW": -0.59, "RPBE": -0.08, "range": "0.61 eV, 128% of their mean size (0.14 eV without RPBE)", "signs": "agree"}, "in_rev-vdW-DF2": {"apart": {"SiCl3CH3*": "Cl to 1 Hf", "CH3*": "C to 2 Hf and 1 Si; H to 1 Hf (×2)", "SiCl3*": "Si to 1 Hf; Cl to 1 Hf (×2)"}, "at_the_top": {"bonds_to_the_slab_Å": {"C1–Hf(s)": [2.42], "H2–Hf(s)": [2.12], "Si5–Si(s)": [2.64], "Si5–Hf(s)": [2.91], "Cl6–Hf(s)": [2.47], "Cl7–Hf(s)": [2.77]}, "own_bonds_Å": {"C1–H2": 1.12, "C1–H3": 1.1, "C1–H4": 1.1, "C1–Si5": 1.99, "Si5–Cl6": 2.61, "Si5–Cl7": 2.22, "Si5–Cl8": 2.12}, "bader_charge_e": -1.01, "bader_charges_e": {"C1": -0.77, "H2": -0.01, "H3": 0.07, "H4": 0.05, "Si5": 1.71, "Cl6": -0.63, "Cl7": -0.74, "Cl8": -0.69}, "work_function_eV": {"clean": 4.4, "with_it": 4.85}, "d_band_centre_of_the_bonded_atoms_when_clean_eV": 1.4, "largest_move_of_a_slab_atom_Å": 0.2, "wavenumbers_cm-1": "17i 50 76 102 108 136 154 170 181 223 256 287 335 379 456 530 670 793 1299 1317 1453 2708 2960 3018"}}, "notes": ["SiCl3CH3* is taken as it lands from the gas, with no full bond from its Si to the slab. A form with one may be much lower, and may be the one in which it lands on another face.", "In RPBE the reactant lies above the free molecule at this structure, so that method's rates here mean little."], "run_times": ["a search for a fragment's poses with the learned potential PET-MAD (56 atoms): 235 s on 16 vCPUs (AMD EPYC).", "a search for a step's saddles with the learned potential PET-MAD (56 atoms): 1,846 s on 16 vCPUs (AMD EPYC).", "rev-vdW-DF2 search for a saddle and its ends in our DFT code, with the learned potential PET-MAD choosing the steps (56 atoms): 3,110 s on 16 vCPUs (AMD EPYC).", "rev-vdW-DF2 relaxation of a slab in our DFT code (48 atoms): 69 s on 16 vCPUs (Intel Xeon).", "rev-vdW-DF2 single point on a slab in our DFT code, with a search for lower electronic states, 3 runs (48 to 56 atoms): 46 to 493 s each on 16 vCPUs (AMD EPYC, Intel Xeon).", "r²SCAN+rVV10 single point on a slab in our DFT code, with a search for lower electronic states, 2 runs (48 to 56 atoms): 94 to 289 s each on 16 vCPUs (AMD EPYC, Intel Xeon).", "optB88-vdW single point on a slab in our DFT code, with a search for lower electronic states, 2 runs (48 to 56 atoms): 55 to 61 s each on 16 vCPUs (AMD EPYC, Intel Xeon).", "RPBE single point on a slab in our DFT code, with a search for lower electronic states, 2 runs (48 to 56 atoms): 31 to 33 s each on 16 vCPUs (AMD EPYC).", "searches for saddles and their ends with a learned potential, and not DFT (56 atoms): 34 s on one shared H100.", "rev-vdW-DF2 relaxation of a held top in our DFT code, with the learned potential PET-MAD choosing the steps (56 atoms): 155 s on 16 vCPUs (AMD EPYC).", "rev-vdW-DF2 force constants of an adsorbate by finite differences in our DFT code, 2 runs (56 atoms): 387 to 645 s each on 16 vCPUs (Intel Xeon)."]}